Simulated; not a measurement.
{"formula": "Co5B16", "space_group": "Pmma", "property": "surface energy and work function", "of": {"face": "(1 0 0)", "termination": "half a plane of B, with B at 0.90 Å beneath it as cut"}, "method": {"name": "r²SCAN on a slab", "program": "dft", "known_error": "In our r²SCAN tests, work functions were 0.2 eV too low on average and up to 0.7 (37 faces of 16 crystals), and five elements' mean surface energies within 21% of measurement; compounds' are untested."}, "notes": ["The slab has no spin, so any moment that Co would take up at the face is left out.", "The surface stress is rough: in our test on one face of a metal, it went from 0.8 to 1.9 N/m with the mesh and the thickness.", "The cut leaves half of one plane on each side, and a face that ends in a whole plane can have very different values.", "The cut breaks 37.9 Co–B (2.13 to 2.34 Å), 12.6 B–B (1.75 to 1.80 Å) and 6.3 Co–Co (2.52 Å) bonds per nm², for the two new faces together.", "The slab is bare and stoichiometric. A learned potential (PET-OMat) chose its cut and starting positions, from which r²SCAN relaxed it. A reconstruction may have been missed, and no other thickness was tried.", "The remaining notes are on the crystal's structure and ground state.", "r²SCAN puts the magnetic metals Cr, Fe and Co too low in energy beside many of their compounds, so one that has been made can seem unstable, most of all where that element is among its competing phases."], "structure": {"cell": {"a": 18.946, "b": 2.92, "c": 5.426}, "sites": [["Co", "2a", 0, 0, 0], ["Co", "4i", 0.1539, 0, 0.4285], ["Co", "4j", 0.1834, 0.5, 0.0488], ["B", "2e", 0.25, 0, 0.2142], ["B", "2f", 0.25, 0.5, 0.3905], ["B", "4i", 0.0686, 0, 0.6945], ["B", "4i", 0.105, 0, 0.0168], ["B", "4i", 0.1619, 0, 0.7889], ["B", "4j", 0.009, 0.5, 0.7073], ["B", "4j", 0.0713, 0.5, 0.4933], ["B", "4j", 0.077, 0.5, 0.1778], ["B", "4j", 0.2026, 0.5, 0.668]], "relaxed_in": "r²SCAN", "starting_structure": "a calculated one from the Materials Project", "slab": {"atoms": 84, "thickness_A": 18.9, "surface_cell": {"a": 2.92, "b": 10.85, "gamma": 90.0}}}, "values": {"surface_energy_J_per_m2": 2.29, "work_function_eV": 5.37, "tensile_surface_stress_averaged_over_directions_N_per_m": 1.3, "outer_atoms_move_out_from_slab_middle_A": {"B": -0.11}}, "ground_state": {"method": "r²SCAN", "program": "dft", "energy_above_hull_meV_per_atom": 30, "magnetic_order": "none"}, "notes_on_the_results": {"notes": ["Another cut of this face gives 2.33 J/m², as the mean of its two sides."]}, "run_times": {"this_property": ["The learned potential PET-OMat, first guess at the structure, which DFT may not use (42 atoms): 8 s on 4 vCPUs (Intel Xeon).", "The learned potential PET-OMat, screening and relaxations of candidate slabs, 4 runs: from 91 s (at most 112 atoms, 1 face) to 9.0 min (at most 200 atoms, 8 faces) on 16 vCPUs (Intel Xeon), summing to 16 min.", "r²SCAN relaxation in a fixed cell, 5 runs (cell with vacuum): from 61 s (42 atoms, 91 k-points, 7 steps) to 2.2 min (84 atoms, 52 k-points, 7 steps) on 16 vCPUs (AMD EPYC), summing to 7.9 min.", "r²SCAN single point, 9 runs: from 31 s (42 atoms, 684 k-points) to 1.9 min (84 atoms, 57 k-points, cell with vacuum) on 16 vCPUs, summing to 9.5 min.", "Together these used 9.0 vCPU-hours.", "These runs were for 5 cuts of its faces together."]}}